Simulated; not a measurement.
{"formula": "TlAcTe2", "space_group": "R-3m", "property": "relaxed structure and formation energy", "method": {"name": "r²SCAN+rVV10", "program": "our DFT code", "known_error": "On compounds with a large volume per atom in our tests, it missed measured formation enthalpies by 0.06 eV per atom and volumes by 1.7% on average."}, "notes": ["A learned potential took the relaxation's first steps, and DFT finished it. No distortion of lower symmetry was looked for, except any that an order of spins or orbitals brings, so the crystal may be unstable against one.", "The values with spin–orbit coupling rest on a further run, with no atom moved. All the others leave it out. In our tests on six compounds, our DFT code and VASP differed by 0.01 eV per atom on average in the coupling's effect on the formation energy.", "The hull is built from a list of measured and predicted phases of these elements, in the same method. Most of those were relaxed by a learned potential and then loosely by DFT, which in a few left the potential's cell as it was.", "Without spin–orbit coupling, which lowers free atoms of Tl, Pb, Bi and Po, the cohesive energy is too high.", "The formation energy is relative to hcp Tl, fcc Ac and trigonal Te.", "Actinium has no stable isotope, so this crystal is radioactive.", "The gap in r²SCAN+rVV10 is typically 20 to 30% too narrow, by our tests."], "values": {"formation_energy_eV_per_atom": -1.328, "energy_above_hull_meV_per_atom": 23, "cohesive_energy_eV_per_atom": 4.13, "band_gap_eV": 1.49, "gap_is_direct": false, "least_direct_gap_eV": 2.1, "density_g_per_cm3": 7.18, "volume_Å3_per_atom": 39.71, "magnetic_order": "none", "formation_energy_with_spin_orbit_eV_per_atom": -1.287, "band_gap_with_spin_orbit_eV": 1.39, "least_direct_gap_with_spin_orbit_eV": 1.8, "dimensions_of_bonding": 3, "is_polar": false, "nearest_neighbours_Å": {"Ac–Te": 3.33, "Tl–Te": 3.5}, "neighbours": {"Tl": "6 Te at 3.50 Å [TlTe₆ octahedron, angles 86 to 94°]", "Ac": "6 Te at 3.33 Å [AcTe₆ octahedron]", "Te": "3 Ac at 3.33 Å and 3 Tl at 3.50 Å"}, "lowest_mixture_of_other_formulas": [{"formula": "TlAc5Te8", "space_group": "I-4", "share_of_atoms": 0.636, "formation_energy_eV_per_atom": -1.781, "structure_is_by_analogy": true}, {"formula": "Tl9AcTe6", "space_group": "I4/m", "share_of_atoms": 0.364, "formation_energy_eV_per_atom": -0.598, "structure_is_by_analogy": true}], "energy_above_that_mixture_meV_per_atom": 23}, "structure": {"cell": {"a": 4.782, "c": 24.068}, "sites": [["Tl", "3a", 0, 0, 0], ["Ac", "3b", 0, 0, 0.5], ["Te", "6c", 0, 0, 0.2443]], "relaxed_in": "r²SCAN+rVV10", "before_relaxation": {"source": "a calculated one from the Alexandria database", "space_group": "R-3m", "cell": {"a": 4.814, "c": 24.459}, "sites": [["Tl", "3a", 0, 0, 0], ["Ac", "3b", 0, 0, 0.5], ["Te", "6c", 0, 0, 0.2428]]}}, "notes_on_the_results": {"notes": ["Through its 6 Te, Tl shares edges with 6 Tl and 6 Ac, and corners with 6 Ac. Through its 6 Te, Ac shares edges with 6 Tl and 6 Ac, and corners with 6 Tl.", "Learned potentials relaxed some other structures of this formula and put them higher, and DFT didn't calculate them. The nearest is in space group Fm-3m, and is estimated to lie about 95 meV per atom higher.", "The relaxed crystal is itself among the listed phases, one built by analogy with a form of TlPrTe₂.", "No moments survive from a start with parallel spins.", "The band gap is indirect, from the zone-boundary point k = (0, 0, 1.5) to the zone-boundary point k = (0, 0.5, 1). The least direct gap lies at the zone-boundary point k = (0, 0, 1.5). Here k is in the reciprocal axes of the conventional cell."]}, "run_times": {"relaxation_and_ground_state": ["The learned potential PET-MAD, first guess at the structure, which DFT may not use (4 atoms): 13 s on 4 vCPUs (AMD EPYC).", "Our DFT code, r²SCAN+rVV10 single point, 2 runs (4 atoms): 14 s (32 k-points) and 35 s (64 k-points, spin-polarised) on 4 vCPUs (Intel Xeon).", "Our DFT code, r²SCAN+rVV10 relaxation, 2 runs (4 atoms): 61 s (256 k-points, 4 steps) and 70 s (64 k-points, 8 steps) on 4 vCPUs (Intel Xeon).", "Our DFT code, r²SCAN+rVV10 single point with band energies, 2 runs (4 atoms, 64 k-points): 16 s (bands at 9 k-points) and 20 s (bands at 48 k-points) on 4 vCPUs (Intel Xeon).", "Our DFT code, r²SCAN+rVV10+SOC single point with band energies (4 atoms, 32 k-points, bands at 8 k-points): 48 s on 4 vCPUs (Intel Xeon).", "Together these used 18 vCPU-minutes."]}}